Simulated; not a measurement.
{"material": "Si₀.₈₇₅Sn₀.₁₂₅/Ge₀.₉₆₈₇₅Sn₀.₀₃₁₂₅ on Si₀.₂₅Ge₀.₇₅(001)", "family": "junctions of silicon, germanium and tin", "design": {"substrate": "Si0.25Ge0.75", "face": "001", "first": "Si0.875Sn0.125", "second": "Ge0.96875Sn0.03125"}, "junction": "Si₀.₈₇₅Sn₀.₁₂₅/Ge₀.₉₆₈₇₅Sn₀.₀₃₁₂₅ on Si₀.₂₅Ge₀.₇₅(001)", "substrate": "Si0.25Ge0.75", "face": "001", "method": "VASP. Each layer is strained to the substrate's lattice and relaxed in r²SCAN+rVV10. Its band edges are HSE06's, plus the shift that spin–orbit coupling gives the valence edge in r²SCAN. A superlattice of the two, relaxed in r²SCAN, lines them up. An alloy's conduction edge is the centre of its lowest unfolded valley. Its valence edge comes from the centre of its cell's three top levels, split again by the standard three-band formula, with its parents' calculated splitting under this strain and the cell's own strength of spin–orbit coupling.", "check_against_measurements": {"summary": "Against 19 measured junctions on (001), the barrier for holes missed by 0.10 eV on average, which passed narrowly. Most were measured by only one laboratory each, 17 have pure silicon as one side, and only three differ in tin, by up to 10%. The four barriers for electrons all join silicon to alloys with at most 35% germanium, so those in germanium-rich or tin alloys are unchecked, as are junctions of germanium with its tin alloys, the (110) face and the gaps.", "properties": {"barrier for holes": {"bar": "met", "least_change_taken_as_resolved": "0.2 eV"}, "barrier for electrons": {"bar": "missed, with only four measured junctions against the six needed, though those were 0.05 eV off on average", "least_change_taken_as_resolved": "0.2 eV"}}}, "limits": "The atoms are at rest and the interfaces abrupt. Each layer is taken as coherent and uniform, whether or not it could be grown so. This method's gaps are mostly too small, by up to about 0.3 eV in cubic III–V compounds, 0.5 in cubic II–VI ones and 0.9 in ZnO, so it can close a narrow gap that is really open. Against the centre of the top levels in cells of 256 atoms, in r²SCAN without spin–orbit coupling, an alloy's valence edge was mostly within 0.04 eV, but up to 0.12 too low in alloys of very unlike anions, whose highest, partly localised level lay up to 0.18 above it. The small cell also mixes the valleys, so the conduction edge can lie 0.3 eV above the cell's lowest level, and is then uncertain by about 0.1.", "definition": "A barrier is the step in energy that a carrier meets in passing from the first layer into the second, as the mean of the superlattice's two interfaces. For electrons it is the second layer's conduction edge less the first's, and for holes the first layer's valence edge less the second's.", "barriers_eV": {"HSE06": {"electrons": 0.401, "holes": -0.525}, "HSE06 with spin–orbit coupling": {"electrons": 0.401, "holes": -0.578}}, "alignment_as_calculated": "of type II, with electrons in the first layer and holes in the second, whose edges lie 0.19 eV apart (within the method's error of touching)", "first_layer": {"material": "Si0.875Sn0.125", "cell": "one special quasirandom structure of 32 atoms", "unstrained_a_by_Vegards_law_A": 5.569, "mean_strain_in_plane_percent": 0.48, "strain_along_growth_axis_percent": -0.49, "mean_tensile_stress_in_plane_GPa": 0.9, "mean_bond_lengths_A": {"Si–Si": 2.378, "Si–Sn": 2.54, "Sn–Sn": 2.696}, "band_gap_eV": {"HSE06": 0.817, "HSE06 with spin–orbit coupling": 0.768}, "HSE06_valleys_above_conduction_edge_eV": {"Δ": [0.15, 0.15, 0.0], "X": [0.2, 0.24, 0.06], "L": [0.84, 0.82, 0.84, 0.83], "Γ": [1.83]}, "splitting_of_top_two_valence_bands_from_its_parents_under_this_strain_eV": 0.044, "small_cells_own_highest_level_above_the_valence_edge_eV": 0.029, "structure_before_relaxing": {"cell_A": [[7.914, 0.0, 0.0], [0.0, 7.914, 0.0], [0.0, 0.0, 11.087]], "symbols": ["Si", "Si", "Si", "Si", "Si", "Si", "Si", "Si", "Si", "Si", "Si", "Si", "Si", "Si", "Si", "Si", "Si", "Si", "Si", "Sn", "Si", "Sn", "Si", "Sn", "Si", "Si", "Si", "Si", "Si", "Si", "Sn", "Si"], "positions_A": [[0.0, 0.0, 0.693], [1.978, 0.0, 2.079], [1.978, 1.978, 3.465], [0.0, 1.978, 4.851], [0.0, 0.0, 6.237], [1.978, 0.0, 7.623], [1.978, 1.978, 9.009], [0.0, 1.978, 10.395], [0.0, 3.957, 0.693], [1.978, 3.957, 2.079], [1.978, 5.935, 3.465], [0.0, 5.935, 4.851], [0.0, 3.957, 6.237], [1.978, 3.957, 7.623], [1.978, 5.935, 9.009], [0.0, 5.935, 10.395], [3.957, 0.0, 0.693], [5.935, 0.0, 2.079], [5.935, 1.978, 3.465], [3.957, 1.978, 4.851], [3.957, 0.0, 6.237], [5.935, 0.0, 7.623], [5.935, 1.978, 9.009], [3.957, 1.978, 10.395], [3.957, 3.957, 0.693], [5.935, 3.957, 2.079], [5.935, 5.935, 3.465], [3.957, 5.935, 4.851], [3.957, 3.957, 6.237], [5.935, 3.957, 7.623], [5.935, 5.935, 9.009], [3.957, 5.935, 10.395]]}, "structure_after_relaxing": {"cell_A": [[7.914, 0.0, 0.0], [0.0, 7.914, 0.0], [0.0, 0.0, 11.083]], "symbols": ["Si", "Si", "Si", "Si", "Si", "Si", "Si", "Si", "Si", "Si", "Si", "Si", "Si", "Si", "Si", "Si", "Si", "Si", "Si", "Sn", "Si", "Sn", "Si", "Sn", "Si", "Si", "Si", "Si", "Si", "Si", "Sn", "Si"], "positions_A": [[0.022, 0.002, 0.693], [1.942, -0.017, 2.106], [1.864, 1.993, 3.343], [0.04, 1.993, 4.788], [0.132, -0.009, 6.078], [1.927, -0.04, 7.615], [1.868, 1.977, 8.901], [0.03, 2.006, 10.402], [0.042, 3.968, 0.717], [1.943, 3.97, 2.105], [1.957, 5.911, 3.463], [0.021, 5.916, 4.814], [0.026, 3.964, 6.176], [1.944, 3.99, 7.622], [1.948, 5.931, 9.04], [0.132, 5.928, 10.516], [3.937, -0.086, 0.82], [5.974, -0.038, 2.079], [6.052, 1.975, 3.369], [3.924, 1.989, 4.799], [3.81, -0.115, 6.211], [5.968, 0.067, 7.519], [6.062, 2.105, 8.992], [3.943, 1.998, 10.405], [3.922, 4.049, 0.844], [5.975, 3.992, 2.082], [5.958, 5.934, 3.491], [3.934, 5.906, 4.829], [3.942, 4.047, 6.307], [5.979, 3.905, 7.522], [5.939, 5.834, 9.15], [3.809, 5.924, 10.531]]}}, "second_layer": {"material": "Ge0.96875Sn0.03125", "cell": "one special quasirandom structure of 32 atoms", "unstrained_a_by_Vegards_law_A": 5.678, "mean_strain_in_plane_percent": -1.44, "strain_along_growth_axis_percent": 1.17, "mean_tensile_stress_in_plane_GPa": -2.2, "mean_bond_lengths_A": {"Ge–Ge": 2.438, "Ge–Sn": 2.559}, "band_gap_eV": {"HSE06": 0.693, "HSE06 with spin–orbit coupling": 0.591}, "HSE06_valleys_above_conduction_edge_eV": {"L": [0.0, 0.0, 0.0, 0.0], "Γ": [0.12], "Δ": [0.15, 0.15, 0.39], "X": [0.31, 0.31, 0.53]}, "splitting_of_top_two_valence_bands_from_its_parents_under_this_strain_eV": 0.108, "small_cells_own_highest_level_above_the_valence_edge_eV": 0.006, "structure_before_relaxing": {"cell_A": [[7.914, 0.0, 0.0], [0.0, 7.914, 0.0], [0.0, 0.0, 11.512]], "symbols": ["Ge", "Ge", "Ge", "Ge", "Ge", "Ge", "Ge", "Ge", "Ge", "Ge", "Ge", "Ge", "Ge", "Ge", "Ge", "Ge", "Ge", "Ge", "Ge", "Ge", "Ge", "Ge", "Ge", "Ge", "Ge", "Ge", "Ge", "Ge", "Ge", "Sn", "Ge", "Ge"], "positions_A": [[0.0, 0.0, 0.72], [1.978, 0.0, 2.159], [1.978, 1.978, 3.598], [0.0, 1.978, 5.037], [0.0, 0.0, 6.476], [1.978, 0.0, 7.915], [1.978, 1.978, 9.354], [0.0, 1.978, 10.793], [0.0, 3.957, 0.72], [1.978, 3.957, 2.159], [1.978, 5.935, 3.598], [0.0, 5.935, 5.037], [0.0, 3.957, 6.476], [1.978, 3.957, 7.915], [1.978, 5.935, 9.354], [0.0, 5.935, 10.793], [3.957, 0.0, 0.72], [5.935, 0.0, 2.159], [5.935, 1.978, 3.598], [3.957, 1.978, 5.037], [3.957, 0.0, 6.476], [5.935, 0.0, 7.915], [5.935, 1.978, 9.354], [3.957, 1.978, 10.793], [3.957, 3.957, 0.72], [5.935, 3.957, 2.159], [5.935, 5.935, 3.598], [3.957, 5.935, 5.037], [3.957, 3.957, 6.476], [5.935, 3.957, 7.915], [5.935, 5.935, 9.354], [3.957, 5.935, 10.793]]}, "structure_after_relaxing": {"cell_A": [[7.914, 0.0, 0.0], [0.0, 7.914, 0.0], [0.0, 0.0, 11.489]], "symbols": ["Ge", "Ge", "Ge", "Ge", "Ge", "Ge", "Ge", "Ge", "Ge", "Ge", "Ge", "Ge", "Ge", "Ge", "Ge", "Ge", "Ge", "Ge", "Ge", "Ge", "Ge", "Ge", "Ge", "Ge", "Ge", "Ge", "Ge", "Ge", "Ge", "Sn", "Ge", "Ge"], "positions_A": [[0.017, -0.0, 0.74], [1.978, -0.0, 2.154], [1.978, 1.961, 3.568], [0.015, 1.961, 5.003], [-0.0, 0.0, 6.467], [1.978, 0.0, 7.898], [1.978, 1.979, 9.33], [0.018, 1.963, 10.794], [0.001, 3.957, 0.72], [1.978, 3.957, 2.155], [1.978, 5.953, 3.568], [0.015, 5.953, 5.003], [0.083, 3.957, 6.382], [1.978, 3.957, 7.888], [1.978, 5.935, 9.33], [0.018, 5.951, 10.794], [3.94, -0.0, 0.74], [5.935, 0.0, 2.153], [5.935, 1.978, 3.588], [3.942, 1.961, 5.003], [3.957, 0.0, 6.467], [5.935, -0.0, 7.909], [5.935, 1.895, 9.415], [3.939, 1.963, 10.794], [3.956, 3.957, 0.72], [5.935, 3.957, 2.154], [5.935, 5.936, 3.588], [3.942, 5.953, 5.003], [3.874, 3.957, 6.382], [5.935, 3.957, 7.898], [5.935, 6.019, 9.415], [3.939, 5.951, 10.794]]}}, "superlattice_before_relaxing": {"cell_A": [[7.914, 0.0, 0.0], [0.0, 7.914, 0.0], [0.0, 0.0, 33.858]], "symbols": ["Si", "Si", "Si", "Si", "Si", "Si", "Si", "Si", "Si", "Si", "Si", "Si", "Si", "Si", "Si", "Si", "Si", "Si", "Si", "Sn", "Si", "Sn", "Si", "Sn", "Si", "Si", "Si", "Si", "Si", "Si", "Sn", "Si", "Si", "Si", "Si", "Si", "Si", "Si", "Si", "Si", "Si", "Si", "Si", "Sn", "Si", "Si", "Si", "Si", "Ge", "Ge", "Ge", "Ge", "Ge", "Ge", "Ge", "Ge", "Ge", "Ge", "Ge", "Ge", "Ge", "Ge", "Ge", "Ge", "Ge", "Ge", "Ge", "Ge", "Ge", "Ge", "Ge", "Ge", "Ge", "Ge", "Ge", "Ge", "Ge", "Sn", "Ge", "Ge", "Ge", "Ge", "Ge", "Ge", "Ge", "Ge", "Ge", "Ge", "Ge", "Ge", "Ge", "Ge", "Ge", "Ge", "Ge", "Ge"], "positions_A": [[0.022, 0.002, 0.693], [1.942, 7.897, 2.106], [1.864, 1.993, 3.343], [0.04, 1.993, 4.788], [0.132, 7.905, 6.078], [1.927, 7.874, 7.615], [1.868, 1.977, 8.901], [0.03, 2.006, 10.402], [0.042, 3.968, 0.717], [1.943, 3.97, 2.105], [1.957, 5.911, 3.463], [0.021, 5.916, 4.814], [0.026, 3.964, 6.176], [1.944, 3.99, 7.622], [1.948, 5.931, 9.04], [0.132, 5.928, 10.516], [3.937, 7.828, 0.82], [5.974, 7.876, 2.079], [6.052, 1.975, 3.369], [3.924, 1.989, 4.799], [3.81, 7.799, 6.211], [5.968, 0.067, 7.519], [6.062, 2.105, 8.992], [3.943, 1.998, 10.405], [3.922, 4.049, 0.844], [5.975, 3.992, 2.082], [5.958, 5.934, 3.491], [3.934, 5.906, 4.829], [3.942, 4.047, 6.307], [5.979, 3.905, 7.522], [5.939, 5.834, 9.15], [3.809, 5.924, 10.531], [0.022, 0.002, 11.776], [1.942, 7.897, 13.189], [1.864, 1.993, 14.426], [0.04, 1.993, 15.871], [0.042, 3.968, 11.8], [1.943, 3.97, 13.188], [1.957, 5.911, 14.547], [0.021, 5.916, 15.897], [3.937, 7.828, 11.903], [5.974, 7.876, 13.162], [6.052, 1.975, 14.452], [3.924, 1.989, 15.882], [3.922, 4.049, 11.927], [5.975, 3.992, 13.166], [5.958, 5.934, 14.574], [3.934, 5.906, 15.912], [0.017, 0.0, 17.365], [1.978, 7.914, 18.779], [1.978, 1.961, 20.193], [0.015, 1.961, 21.628], [7.914, 0.0, 23.091], [1.978, 0.0, 24.523], [1.978, 1.979, 25.955], [0.018, 1.963, 27.419], [0.001, 3.957, 17.344], [1.978, 3.957, 18.78], [1.978, 5.953, 20.193], [0.015, 5.953, 21.628], [0.083, 3.957, 23.007], [1.978, 3.957, 24.513], [1.978, 5.935, 25.955], [0.018, 5.951, 27.419], [3.94, 0.0, 17.365], [5.935, 0.0, 18.778], [5.935, 1.978, 20.213], [3.942, 1.961, 21.628], [3.957, 0.0, 23.091], [5.935, 7.914, 24.534], [5.935, 1.895, 26.039], [3.939, 1.963, 27.419], [3.956, 3.957, 17.344], [5.935, 3.957, 18.779], [5.935, 5.936, 20.213], [3.942, 5.953, 21.628], [3.874, 3.957, 23.007], [5.935, 3.957, 24.523], [5.935, 6.019, 26.039], [3.939, 5.951, 27.419], [0.017, 0.0, 28.854], [1.978, 7.914, 30.267], [1.978, 1.961, 31.681], [0.015, 1.961, 33.116], [0.001, 3.957, 28.833], [1.978, 3.957, 30.268], [1.978, 5.953, 31.681], [0.015, 5.953, 33.116], [3.94, 0.0, 28.854], [5.935, 0.0, 30.266], [5.935, 1.978, 31.702], [3.942, 1.961, 33.116], [3.956, 3.957, 28.833], [5.935, 3.957, 30.267], [5.935, 5.936, 31.702], [3.942, 5.953, 33.116]]}, "superlattice_after_relaxing": {"cell_A": [[7.914, 0.0, 0.0], [0.0, 7.914, 0.0], [0.0, 0.0, 33.858]], "symbols": ["Si", "Si", "Si", "Si", "Si", "Si", "Si", "Si", "Si", "Si", "Si", "Si", "Si", "Si", "Si", "Si", "Si", "Si", "Si", "Sn", "Si", "Sn", "Si", "Sn", "Si", "Si", "Si", "Si", "Si", "Si", "Sn", "Si", "Si", "Si", "Si", "Si", "Si", "Si", "Si", "Si", "Si", "Si", "Si", "Sn", "Si", "Si", "Si", "Si", "Ge", "Ge", "Ge", "Ge", "Ge", "Ge", "Ge", "Ge", "Ge", "Ge", "Ge", "Ge", "Ge", "Ge", "Ge", "Ge", "Ge", "Ge", "Ge", "Ge", "Ge", "Ge", "Ge", "Ge", "Ge", "Ge", "Ge", "Ge", "Ge", "Sn", "Ge", "Ge", "Ge", "Ge", "Ge", "Ge", "Ge", "Ge", "Ge", "Ge", "Ge", "Ge", "Ge", "Ge", "Ge", "Ge", "Ge", "Ge"], "positions_A": [[-0.006, -0.045, 0.706], [1.963, 7.876, 2.04], [1.861, 2.0, 3.256], [0.062, 1.994, 4.752], [0.144, 7.896, 6.033], [1.927, 7.871, 7.587], [1.866, 1.978, 8.872], [0.037, 2.012, 10.38], [-0.021, 3.988, 0.692], [1.962, 3.981, 1.988], [1.99, 5.896, 3.402], [0.031, 5.909, 4.749], [0.035, 3.967, 6.137], [1.943, 3.992, 7.596], [1.949, 5.932, 9.016], [0.141, 5.928, 10.5], [3.97, 7.907, 0.746], [5.958, 7.888, 2.077], [6.058, 1.97, 3.373], [3.904, 1.991, 4.758], [3.805, 7.803, 6.181], [5.974, 0.068, 7.485], [6.065, 2.108, 8.969], [3.937, 2.005, 10.384], [3.982, 3.951, 0.733], [5.958, 3.969, 2.08], [5.931, 5.929, 3.463], [3.931, 5.899, 4.814], [3.939, 4.04, 6.284], [5.984, 3.906, 7.492], [5.939, 5.834, 9.133], [3.8, 5.923, 10.517], [0.027, 0.01, 11.753], [1.935, 7.915, 13.185], [1.863, 1.973, 14.492], [-0.03, 1.982, 15.87], [0.059, 3.968, 11.792], [1.936, 3.968, 13.237], [1.946, 5.951, 14.57], [-0.013, 5.942, 15.909], [3.927, 7.833, 11.884], [5.974, 7.881, 13.124], [6.046, 1.987, 14.393], [3.982, 1.984, 15.893], [3.9, 4.051, 11.925], [5.975, 4.002, 13.122], [5.966, 5.937, 14.531], [3.967, 5.941, 15.872], [-0.028, 0.009, 17.272], [1.955, 7.896, 18.71], [1.982, 1.954, 20.143], [0.021, 1.958, 21.607], [7.915, 0.016, 23.115], [1.982, 0.005, 24.545], [1.982, 1.978, 25.985], [0.024, 1.958, 27.461], [-0.013, 3.958, 17.282], [1.954, 3.981, 18.76], [1.941, 5.967, 20.189], [0.022, 5.957, 21.677], [0.088, 3.941, 23.024], [1.983, 3.951, 24.531], [1.979, 5.934, 25.98], [0.024, 5.951, 27.461], [3.981, -0.12, 17.369], [5.957, -0.024, 18.786], [5.93, 1.982, 20.192], [3.934, 1.959, 21.613], [3.955, 0.001, 23.096], [5.931, 7.919, 24.557], [5.933, 1.893, 26.079], [3.934, 1.957, 27.459], [3.964, 4.087, 17.379], [5.956, 3.987, 18.781], [5.968, 5.938, 20.247], [3.932, 5.958, 21.613], [3.869, 3.958, 23.004], [5.93, 3.952, 24.543], [5.936, 6.02, 26.072], [3.935, 5.951, 27.461], [0.033, -0.002, 28.916], [1.984, 7.914, 30.375], [1.98, 1.984, 31.792], [-0.011, 1.972, 33.22], [0.005, 3.953, 28.881], [1.985, 3.947, 30.326], [1.993, 5.919, 31.771], [-0.017, 5.93, 33.15], [3.925, 0.002, 28.91], [5.931, 0.001, 30.304], [5.939, 1.967, 31.754], [3.973, 1.972, 33.216], [3.954, 3.949, 28.874], [5.932, 3.946, 30.311], [5.922, 5.935, 31.727], [3.976, 5.93, 33.212]]}, "run_times": ["r²SCAN+rVV10 relaxation of a strained layer in VASP, 2 runs (32 atoms): 1,511 to 2,323 s each on 16 vCPUs (AMD EPYC).", "r²SCAN and HSE06 levels of a strained layer in VASP, 2 runs (32 atoms): 1,026 to 3,648 s each on 16 vCPUs (AMD EPYC).", "r²SCAN levels of a strained layer, without and with spin–orbit coupling, in VASP, 2 runs (32 atoms): 593 to 929 s each on 16 vCPUs (AMD EPYC, Intel Xeon).", "r²SCAN relaxation of the superlattice in VASP (96 atoms): 1,250 s on 60 vCPUs (Intel Xeon)."]}